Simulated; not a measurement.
{"film": "amorphous InGaZnO₄ of low density (5.53 g/cm³)", "defect": "two H in an oxygen vacancy", "method": "Plane-wave PAW DFT in VASP 6.6.1, with the potentials In_d, Ga_d_GW, Zn, O and H, at 450 eV, in a periodic amorphous cell of about 72 metal atoms, made self-consistent at the one k-point (¼, ¼, ¼). Each run begins with a rough one in PBEsol, which in a charged cell gives a BRMIX warning, as it starts from neutral atoms. Every run is a single point at a structure that r²SCAN relaxed in our DFT code, in a cell that a learned potential had quenched. A defect's structure is a minimum from a search about one site. It needn't be the lowest there, nor its charge the stable one. The cell has one defect for about 100 O, and a uniform background cancels any charge. Its O are matched to the perfect film's by the least movement, which also names any vacant site, and a distance from the defect is from the nearest of that site and its H. r²SCAN and LAK are meta-GGAs, and HSE06 is a screened hybrid. A shift is a core electron's binding energy, as XPS sees it, less its element's mean in the perfect cell. An initial-state shift has no hole, and is that of the depth of r²SCAN's 1s level, for the metals too. A shift with the hole comes from the cost in total energy of taking an electron from one atom's O 1s, In 3d, Ga 2p or Zn 2p shell and out of the cell, while the valence electrons relax, without spin, and the atoms and the other core electrons are held. That cost less the 1s level's depth is set against its mean over eight O, or two atoms of that metal, drawn at random from the perfect cell, and the difference is added to the initial-state shift. A defect's cell is aligned with the perfect one on the levels of the half of the atoms that lie furthest from the defect. The atoms described are any hydroxyl's O, the nearest metal to any H on metal and, where electrons are trapped, the nearby metal or pair of metals whose spheres gain most s electrons in r²SCAN. Beside an H, those must also match the metals that hold the electrons in our DFT code. If that leaves no O or no metal, the most changed one is added, which is that within 4 Å whose 1s level the defect moves most, up or down. In, Ga and Zn count as bonded to O within 2.65, 2.35 and 2.5 Å, and to H within 2.45, 2.2 and 2.25, and H to O within 1.3.", "film's_making": "The film is modelled by 8 cubic, periodic and stoichiometric cells of 168 atoms, with no surface and no hydrogen of their own. A learned potential cooled each from a melt, at 10 K/ps from 1,900 to 700 K, in a swollen box that it then released, which left it less dense, with wider voids. r²SCAN relaxed the cells to zero pressure, though a cube keeps a shear stress of about 1 GPa, and aged them: it put a vacancy (neutral, and +2) or a proton at each O, or a hydride beside each metal atom, relaxed, undid that and relaxed again, and kept any form that was over 0.04 eV lower with no O–O or metal–metal bond. A wider search can still find lower ones. A sputtered or ALD film isn't made so, and its structure may differ.", "known_errors": "An initial-state shift can have the wrong sign beside a defect: in our first 450 or so defects, r²SCAN's hole added 0.4 to 1.0 eV at a hydroxyl, and took 0.3 to 1.0 eV from a metal with trapped electrons, 0.2 ± 0.1 from a hydride's metal and 0.1 ± 0.2 from an O beside a vacancy. Beside a charged defect that was alone, with no free carriers, the shifts would be roughly 0.2 eV higher for each positive charge and lower for each negative one, which can be 100% of them, and that isn't added. The few drawn atoms leave the zero of the shifts with a hole unsure by about 0.04 eV, or 8% of a shift of 0.5 eV. In five defects' cells, a cutoff of 600 eV or four k-points moved r²SCAN's shifts by at most 0.01 eV, or 2% of their mean size. Between gases, such shifts were within about 5% of those of PySCF with all electrons, though each metal had only two or three gases. No larger cell was tried, and no second code has repeated a film.", "lab_check": "Against hydroxyls' measured O 1s shifts in eight crystalline hydroxides and oxyhydroxides, r²SCAN's were 14% (0.16 eV) off on average, mostly too small, which passes our bar of 25%. LAK's and HSE06's were 12% off. In amorphous InGaZnO₄, ZnGa₂O₄ and ZnAl₂O₄, seven separations of O 1s from a metal's line, less the same in that metal's own oxide, were 92% (0.23 eV) off in r²SCAN, which misses that bar, though the sources themselves scatter by 0.1 to 0.3 eV. The shifts of metal–metal bonds in GaSe and InSe had the right sign and were 33% too small, but are too few for a test. No shift at a vacancy or a hydride was checked.", "series": "XPS shifts: pairs of H in oxygen vacancies in amorphous InGaZnO₄ of low density (5.53 g/cm³)", "cell": {"name": "cell 5, site 152", "atoms_with_no_defect": "In24 Ga24 Zn24 O96", "side_Å": 13.09, "film's_density_g/cm³": 5.53}, "charge": "+2", "hydrogen_is": "one H on metal and a hydroxyl", "metals_about_the_vacant_site_in_the_perfect_film": "In2Zn2", "atoms_within_4_Å_of_the_defect_or_described_below,_by_their_numbers_in_this_cell,_xyz_in_Å": "the vacant site: -0.02 0.14 -0.10; H 167: 0.00 0.00 0.00; H 168: -0.93 1.97 3.33; O 154: -0.34 1.23 3.06; In 7: -1.00 -0.09 1.53; In 1: 2.08 0.00 -0.46; O 94: -1.67 3.88 4.36; Zn 60: -0.58 -2.18 -0.57; O 140: 1.68 1.91 0.43; O 107: -0.99 -1.07 -2.10; O 119: 1.52 -2.18 -0.34; O 83: 1.02 3.83 2.87; In 5: 1.78 1.80 2.60; Ga 33: 0.03 4.43 4.38; O 106: -1.79 -2.03 1.12; O 142: -2.73 1.05 1.20; O 84: 0.44 -1.31 2.63; In 21: 0.30 -0.44 4.66; O 134: -0.16 0.92 6.18; Zn 54: 0.61 3.20 -0.47; O 118: -4.04 1.59 3.73; O 81: 2.78 -0.26 1.52; O 76: 0.59 2.42 -2.27; O 117: 2.09 0.83 4.48; Ga 26: -2.78 2.40 -0.02; O 115: -2.85 1.60 -1.74; Zn 56: -2.63 -0.18 -2.57; O 164: -1.31 3.51 -0.27; In 9: 2.11 -2.30 1.85; O 146: 1.02 3.81 5.78; Ga 42: -2.97 3.98 5.58; Zn 66: -3.65 0.52 5.33; Ga 32: -4.29 0.60 2.21; O 89: -3.25 2.26 6.33; O 143: -1.41 -1.64 4.43; In 6: -1.35 2.65 -2.86", "atoms": [{"line": "O 1s of atom 154", "is": "a hydroxyl's O", "neighbours_(and_how_many_O_each_metal_has)": "In at 2.13 Å (4 O), In at 2.25 Å (6 O), In at 2.40 Å (6 O); H at 0.978 Å", "from_the_defect_Å": 0.98, "in_the_perfect_film": "In at 2.03 Å (5 O), In at 2.10 Å (6 O), In at 2.18 Å (6 O)", "moved_from_there_Å": 0.19, "initial-state_shift_in_r²SCAN_eV": 1.26, "of_which_the_change_from_the_perfect_film_eV": 1.87, "shift_with_the_hole_eV": {"r²SCAN": 1.75, "LAK": 1.88, "HSE06": 1.78}}, {"line": "In 3d of atom 7", "is": "the nearest metal to an H on metal", "neighbours": "O at 2.10, 2.13, 2.14 and 2.19 Å; H at 1.83 Å; nearest metal Zn at 2.99 Å", "from_the_defect_Å": 1.83, "in_the_perfect_film": "O at 2.03, 2.09, 2.15, 2.15 and 2.27 Å; nearest metal Zn at 2.99 Å", "moved_from_there_Å": 0.19, "initial-state_shift_in_r²SCAN_eV": 0.93, "of_which_the_change_from_the_perfect_film_eV": 0.91, "shift_with_the_hole_eV": {"r²SCAN": 0.74, "LAK": 0.76, "HSE06": 0.78}}], "other_atoms_within_4_Å": {"columns": "the atom (and its neighbours), its distance from the defect in Å, its initial-state shift in r²SCAN, and the change in that from the perfect film, in eV", "rows": ["In 1 (4 O and 1 H, was 5 O) 2.13 1.03 0.68", "O 94 (Ga2) 2.30 -0.65 0.29", "Zn 60 (4 O, was 5 O) 2.33 0.32 0.58", "O 140 (In2Zn2) 2.51 0.38 0.48", "O 107 (GaZn2) 2.52 0.19 0.54", "O 119 (In2GaZn) 2.68 0.94 0.49", "O 83 (InGa2) 2.73 0.32 0.31", "In 5 (6 O) 2.81 0.27 0.66", "Ga 33 (4 O) 2.85 -0.43 0.11", "O 106 (In2GaZn) 2.94 0.75 0.35", "O 142 (InGa2) 2.94 0.79 0.27", "O 84 (In4) 2.97 0.14 0.57", "In 21 (6 O) 3.01 0.09 0.39", "O 134 (In2Ga) 3.13 -0.27 0.16", "Zn 54 (4 O) 3.15 0.62 0.39", "O 118 (Ga2Zn) 3.16 0.12 0.01", "O 81 (In4) 3.18 -0.15 0.30", "O 76 (InGaZn) 3.21 0.33 0.21", "O 117 (In4) 3.42 0.24 0.46", "Ga 26 (4 O) 3.57 0.62 0.10", "O 115 (In2GaZn) 3.58 0.89 0.03", "Zn 56 (4 O) 3.60 0.58 0.22", "O 164 (GaZn2) 3.62 0.84 -0.01", "In 9 (6 O) 3.62 0.03 0.27", "O 146 (InGa2) 3.63 -0.29 0.05", "Ga 42 (4 O) 3.64 -0.13 0.08", "Zn 66 (4 O) 3.68 -0.02 -0.07", "Ga 32 (4 O) 3.80 0.02 0.06", "O 89 (Ga2Zn) 3.80 0.29 -0.05", "O 143 (In2Zn) 3.80 -0.25 0.20", "In 6 (5 O) 3.96 0.82 0.04"]}, "initial-state_shifts_in_r²SCAN_of_the_cell's_94_O_other_than_a_hydroxyl's": {"mean_change_from_the_perfect_film_of_the_18_within_4_Å_eV": 0.26, "greatest_eV": {"here": 1.01, "at_the_same_sites_in_the_perfect_film": 0.98}, "number_over_+0.8_eV": {"here": 8, "at_the_same_sites_in_the_perfect_film": 4}}, "rough_addition_to_the_shifts_beside_the_defect_if_it_were_alone,_with_no_background_or_free_carriers,_as_a_point_charge_in_the_film's_calculated_static_permittivity_eV": 0.47, "mean_seconds_for_one_hole_on_16_vCPUs,_with_the_last_two_starting_from_r²SCAN's_orbitals": {"the start in PBEsol": 288, "r²SCAN": 530, "LAK": 581, "HSE06": 3032}, "run_times": ["r²SCAN ground state, with core levels and field gradients, in VASP, 2 runs (168 to 169 atoms): 595 to 653 s each on 16 vCPUs (Intel Xeon).", "single points with a core hole in r²SCAN, then LAK, then HSE06, in VASP, 2 runs (169 atoms): 4,334 to 4,532 s each on 16 vCPUs (AMD EPYC).", "LAK ground state, with core levels and field gradients, in VASP (169 atoms): 924 s on 16 vCPUs (AMD EPYC).", "HSE06 ground state, with core levels and field gradients, in VASP (169 atoms): 3,419 s on 16 vCPUs (AMD EPYC)."]}